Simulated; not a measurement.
{"formula": "Ta2C", "space_group": "P-3m1", "property": "surface energy and work function", "of": {"face": "(0 0 0 1)", "termination": "Ta, with C at 1.25 Å beneath it as cut"}, "method": {"name": "r²SCAN on a slab", "program": "dft", "known_error": "In our r²SCAN tests, work functions were 0.2 eV too low on average and up to 0.7 (37 faces of 16 crystals), and five elements' mean surface energies within 21% of measurement; compounds' are untested."}, "notes": ["The surface stress is rough: in our test on one face of a metal, it went from 0.8 to 1.9 N/m with the mesh and the thickness.", "The cut breaks 35.8 Ta–Ta (3.03 Å) bonds per nm², for the two new faces together.", "The slab is bare and stoichiometric. A learned potential (PET-OMat) chose its cut and starting positions, from which r²SCAN relaxed it. A reconstruction may have been missed, and no other thickness was tried.", "The values leave out spin–orbit coupling."], "caution": "The crystal's structure or ground state is in some doubt; see the notes after the results.", "structure": {"cell": {"a": 3.11, "c": 4.943}, "sites": [["Ta", "2d", "1/3", "2/3", 0.2534], ["C", "1a", 0, 0, 0]], "relaxed_in": "r²SCAN", "starting_structure": "a measured one from the Crystallography Open Database", "slab": {"atoms": 9, "thickness_A": 14.8, "surface_cell": {"a": 3.11, "b": 3.11, "gamma": 120.0}}}, "values": {"surface_energy_J_per_m2": 3.13, "work_function_eV": 4.95, "tensile_surface_stress_averaged_over_directions_N_per_m": 2.8, "outer_atoms_move_out_from_slab_middle_A": {"Ta": -0.02}}, "ground_state": {"method": "r²SCAN", "program": "dft", "energy_above_hull_meV_per_atom": 0, "magnetic_order": "none"}, "notes_on_the_results": {"notes": ["The remaining notes are on the crystal's structure and ground state.", "Learned potentials relaxed some other structures of this formula and put them higher, and DFT didn't calculate them, so one may still be lower."]}, "run_times": {"this_property": ["The learned potential PET-OMat, screening and relaxations of candidate slabs, 3 runs (at most 112 atoms): from 17 s (1 face) to 69 s (12 faces) on 16 vCPUs (Intel Xeon), summing to 1.9 min.", "r²SCAN relaxation in a fixed cell (9 atoms, 144 k-points, cell with vacuum, 4 steps): 15 s on 4 vCPUs (AMD EPYC).", "r²SCAN relaxation in a fixed cell, 2 runs (cell with vacuum): 2.0 min (18 atoms, 96 k-points, 6 steps) and 2.2 min (21 atoms, 84 k-points, 5 steps) on 16 vCPUs.", "r²SCAN single point, 4 runs: from 4 s (3 atoms, 4,536 k-points) to 24 s (3 atoms, 4,950 k-points) on 4 vCPUs (AMD EPYC), summing to 58 s.", "r²SCAN single point, 2 runs (cell with vacuum): 21 s (21 atoms, 180 k-points) and 27 s (18 atoms, 198 k-points) on 16 vCPUs (AMD EPYC).", "Together these used 1.9 vCPU-hours.", "These runs were for 3 cuts of its faces together."]}}